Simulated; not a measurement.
{"formula": "TmRuGe", "space_group": "Pnma", "property": "relaxed structure and formation energy", "method": {"name": "r²SCAN", "program": "our DFT code", "known_error": "On compounds of trivalent lanthanides with 4f in the core in our tests, it missed measured volumes by 1.5% and five formation enthalpies by 0.1 eV per atom on average. Its competing phases and elements may have used one too. Put on one zero, their energies agreed within 0.13 meV per atom in nine of ten, but about one magnetic run in fifty ended in another state."}, "notes": ["A learned potential took the relaxation's first steps, and DFT finished it. No distortion of lower symmetry was looked for, except any that an order of spins or orbitals brings, so the crystal may be unstable against one.", "The hull is built from a list of measured and predicted phases of these elements, in the same method. Most of those were relaxed by a learned potential and then loosely by DFT, which in a few left the potential's cell as it was.", "The states at the Fermi level are averaged over about 0.1 eV.", "The formation energy is relative to hcp Tm (taken without spin, though weak 5d moments would lower it by about 25 meV per atom), hcp Ru and diamond Ge.", "Tm is calculated as trivalent, with its 4f electrons held in the core, so their moment and levels are left out. Its PAW file is pslibrary's, regenerated with an added f projector that was set by agreement with VASP.", "Holding 4f in the core leaves false steps in formation energy from one lanthanide to the next. The energy above the hull mostly cancels these steps. A frozen 4f shell overstates the lanthanides' contraction. In our r²SCAN tests against measured cells, insulators' volumes were typically 2% too large with Pr or Nd and 1 to 2% too small with Dy to Tm, against 0.5% too large with Y, La or Lu."], "caution": "Some of these results are doubtful; see the notes after them.", "structure": {"cell": {"a": 6.928, "b": 4.362, "c": 7.151}, "sites": [["Tm", "4c", 0.013, 0.25, 0.1928], ["Ru", "4c", 0.3448, 0.25, 0.9376], ["Ge", "4c", 0.2044, 0.25, 0.6069]], "relaxed_in": "r²SCAN", "before_relaxation": {"source": "a calculated one from the Materials Project", "space_group": "Pnma", "cell": {"a": 6.936, "b": 4.36, "c": 7.162}, "sites": [["Tm", "4c", 0.0131, 0.25, 0.1926], ["Ru", "4c", 0.3449, 0.25, 0.9378], ["Ge", "4c", 0.2045, 0.25, 0.6074]]}}, "values": {"formation_energy_eV_per_atom": -0.804, "energy_above_hull_meV_per_atom": 0, "band_gap_eV": 0.0, "states_at_fermi_level_per_eV_per_atom": 0.74, "unenhanced_sommerfeld_coefficient_mJ_per_K2_per_mol_of_atoms": 1.75, "density_g_per_cm3": 10.53, "volume_Å3_per_atom": 18.01, "magnetic_order_without_4f_moments": "none", "dimensions_of_bonding": 3, "is_polar": false, "nearest_neighbours_Å": {"Ru–Ge": 2.51, "Tm–Ru": 2.89}, "neighbours": {"Tm": "6 Ru (4 at 2.89 to 2.97 and 2 at 3.43 Å), 6 Ge at 2.99 to 3.24 Å and 4 Tm (2 at 3.52 and 2 at 3.56 Å)", "Ru": "4 Ge (1 at 2.51, 2 at 2.52 and 1 at 2.56 Å), 6 Tm (4 at 2.89 to 2.97 and 2 at 3.43 Å) and 2 Ru at 3.19 Å", "Ge": "4 Ru (1 at 2.51, 2 at 2.52 and 1 at 2.56 Å) and 6 Tm at 2.99 to 3.24 Å"}, "shortest_distances_of_other_pairs_Å": {"Ge–Ge": 3.89}, "lowest_mixture_of_other_formulas": [{"formula": "Tm3Ru2Ge3", "space_group": "Cmcm", "share_of_atoms": 0.635, "formation_energy_eV_per_atom": -0.869, "structure_is_from": "the Materials Project"}, {"formula": "Tm4Ru7Ge6", "space_group": "Im-3m", "share_of_atoms": 0.27, "formation_energy_eV_per_atom": -0.694, "structure_is_by_analogy": true}, {"formula": "TmRu2", "space_group": "P6_3/mmc", "share_of_atoms": 0.095, "formation_energy_eV_per_atom": -0.413, "structure_is_from": "the Materials Project"}], "energy_above_that_mixture_meV_per_atom": -25}, "measured": ["Measurements find no magnetic order among its Tm atoms, down to 1.72 K, by SQUID magnetometry, on a polycrystal (Kaczorowski and Szytuła, Acta Physica Polonica A, 2015). The calculation holds the 4f electrons of Tm in the core, and so leaves out their moments.", "The measured effective moment of the f ion is 7.52 μB, up to 300 K, from the magnetic susceptibility, on a polycrystal (Kaczorowski and Szytuła, Acta Physica Polonica A, 2015)."], "notes_on_the_results": {"notes": ["Learned potentials relaxed some other structures of this formula and put them higher, and DFT didn't calculate them, so one may still be lower. The nearest is in space group P4/nmm, and is estimated to lie about 20 meV per atom higher.", "The relaxed crystal is itself among the listed phases, one from the Materials Project, and the Materials Project or the COD lists a sample in its space group.", "No lower state came from starting with parallel or opposed spins."]}, "run_times": {"relaxation_and_ground_state": ["Our DFT code, r²SCAN single point, 9 runs (12 atoms): from 14 s (144 k-points, light settings) to 41 s (160 k-points, spin-polarised, light settings) on 4 vCPUs (AMD EPYC), summing to 4.2 min.", "Our DFT code, r²SCAN single point, 3 runs (spin-polarised, light settings): from 12 s (12 atoms, 160 k-points) to 30 s (24 atoms, 72 k-points) on 16 vCPUs (AMD EPYC), summing to 70 s.", "Our DFT code, r²SCAN relaxation (12 atoms, 200 k-points, 6 steps): 14 s on 16 vCPUs (AMD EPYC).", "Our DFT code, r²SCAN single point with band energies (12 atoms, 192 k-points, bands at 198 k-points): 16 s on 16 vCPUs (AMD EPYC).", "Together these used 43 vCPU-minutes."]}}